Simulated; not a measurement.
{"formula": "MoO3", "space_group": "Pc", "property": "refractive index and optical absorption", "method": {"name": "r²SCAN+rVV10 by independent particles, moved to HSE06's gap, without excitons, local fields, phonons or spin–orbit coupling", "program": "dft", "known_error": "In our tests on 54 crystals with direct gaps over 1.2 eV, it missed the refractive index measured below the gap by 3% on average, while Abbe numbers were about a quarter too high, and absorption near the edge was often only half the measured."}, "notes": ["The onsets share the error of HSE06's gap. In our tests on 25 oxides of early transition metals to which it gave 2 to 4 eV, HSE06 missed the measured gap, mostly an edge of absorption, by 0.4 eV on average, and was usually too wide.", "Coordinates of k are in the reciprocal axes of the conventional cell.", "The remaining notes are on the crystal's structure and ground state.", "The gap in r²SCAN+rVV10 is typically 20 to 30% too narrow, by our tests."], "caution": "Some of these results are doubtful; see the notes after them.", "structure": {"cell": {"a": 7.474, "b": 5.168, "c": 5.364, "beta": 90.73}, "sites": [["Mo", "2a", 0, 0.2684, 0], ["Mo", "2a", 0.4997, 0.2498, 0.0074], ["O", "2a", 0.0689, 0.452, 0.6666], ["O", "2a", -0.018, 0.0423, 0.2409], ["O", "2a", 0.2742, 0.1612, -0.0282], ["O", "2a", 0.5693, -0.0465, 0.7526], ["O", "2a", 0.4804, 0.548, 1.1624], ["O", "2a", 0.7732, 0.3379, 0.942]], "relaxed_in": "r²SCAN+rVV10", "starting_structure": "a calculated one from the Alexandria database"}, "values": {"refractive_index_at_long_wavelengths": 2.39, "electronic_permittivity": 5.73, "refractive_index_at_589_nm": 2.51, "refractive_index_at_589_nm_by_polarisation": {"at 36° from c": 2.29, "along b": 2.61, "at 36° from a": 2.63}, "birefringence_at_long_wavelengths": 0.302, "birefringence_at_589_nm": 0.349, "abbe_number": 16, "onset_of_direct_absorption_at_1_per_μm_eV": 3.79, "onset_above_band_gap_eV": 0.12, "onset_of_direct_absorption_at_10_per_μm_eV": 4.31, "direct_absorption_at_589_nm_per_μm": 0, "efficiency_of_an_ideal_solar_cell_0.5_μm_thick_by_direct_absorption_percent": 0.3}, "measured": ["Measured on MoO3 (Pnma): electronic permittivity 5.31.", "Measured on MoO3 (Pnma): electronic permittivity 5.7.", "Measured on MoO3 (Pnma): refractive index 2.3."], "ground_state": {"method": "r²SCAN+rVV10", "program": "dft", "energy_above_hull_meV_per_atom": 17, "magnetic_order": "none"}, "notes_on_the_results": {"notes": ["Every transition is moved up by 0.93 eV, which makes the least direct gap 3.75 eV, as in HSE06. The band gap in HSE06 is 3.67 eV, and without phonons nothing is absorbed between the two.", "The transition across r²SCAN+rVV10's least direct gap, at a point near k = (0.28, 0, 0.04), is weak: its Kane energy 2|p|²/m is 0.07 eV, as a mean over polarisations. The first transition at that point whose mean Kane energy is 1 eV or more lies 1.19 eV higher.", "Some polarisation reaches 1 per μm at 3.77 eV, and at 3.88 eV all of them do, a spread of 0.11 eV. The first polarisation lies at 12° from a and the last at 22° from c, 79° apart.", "Up to 11 eV, the mean ε₂, smoothed, has peaks of 14 at 5.9 eV and 4.8 at 9.3 eV.", "Spin–orbit coupling, which is left out, narrows the band gap by 0.06 eV, and may move the onsets by as much.", "The remaining notes are on the crystal's structure and ground state.", "The crystal's relaxation moved far from the starting structure.", "The crystal's strongest bonds, judged by their lengths, formed layers before its relaxation, and now form a three-dimensional network.", "The crystal lies 17 meV per atom above another structure of this formula, in space group P2_1/c."]}, "run_times": {"this_property": ["HSE06 single point with band energies (16 atoms, 48 k-points, bands at 12 k-points): 56 s on 16 vCPUs (AMD EPYC).", "r²SCAN+rVV10 single point with independent-particle optics, 2 runs (16 atoms, 90 k-points): 53 s (1 k-point for the optics, 45 empty bands) and 17 min (66 empty bands) on 4 vCPUs (AMD EPYC).", "Together these used 87 vCPU-minutes."]}}